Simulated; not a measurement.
{"formula": "InTa7O19", "space_group": "P-6c2", "property": "lattice thermal conductivity", "of": {"temperature_K": 300}, "method": {"name": "the phonons' Boltzmann equation with three-phonon, four-phonon and isotope scattering, and wave-like tunnelling between branches, on forces from r²SCAN", "program": "The DFT code, phono3py 4.13 and FourPhonon 1.3, with our own scripts for the force constants", "known_error": "In our test of r²SCAN near 300 K on 7 crystals with such strongly damped phonons, it was typically a factor of 1.4 from the measured value, and mostly too low."}, "notes": ["The crystal is taken as perfectly ordered, and any mixing of its elements on one kind of site, as in a solid solution, would usually lower the conductivity, and greatly if their masses differ widely.", "The conductivity is a mean over directions, for the perfect lattice as it is at 0 K, whether or not that survives to this temperature.", "The force constants were fitted to the forces in 26 randomly displaced supercells, with Born charges found by perturbation theory with r²SCAN.", "The strongest bonds set the cubic forces' share, which says little of a loosely held atom.", "The carriers' medians are weighted by the heat that each mode carries, and that of the free path needn't be the product of the other two. These medians follow whichever modes still carry the heat, so more scattering can raise them.", "Branches are counted from the lowest at each wavevector.", "The phonons' mesh has 75 wavevectors, and a listed mode's share of the heat is that of all its equivalent wavevectors together. The modes nearest Γ also stand for the longer waves that the mesh misses, so their shares, and those of the lowest frequencies, depend on the mesh.", "Tunnelling between branches is in the conductivity, and is left out of the shares of the heat and of the medians.", "An element's sites are numbered in the order in which the structure lists them.", "Wavevectors q are in the reciprocal axes of the conventional cell.", "The values leave out spin–orbit coupling.", "The remaining notes are on the crystal's structure and ground state.", "The gap in r²SCAN is typically 20 to 30% too narrow, by our tests."], "caution": "Some of these results are doubtful; see the notes after them.", "structure": {"cell": {"a": 6.19, "c": 20.011}, "sites": [["In", "2a", 0, 0, 0], ["Ta", "2c", "1/3", "2/3", 0], ["Ta", "12l", 0.0268, 0.3324, 0.1558], ["O", "4g", 0, 0, 0.1369], ["O", "4h", "1/3", "2/3", 0.1622], ["O", "6k", 0.0493, 0.301, 0.25], ["O", "12l", 0.0987, 0.3678, 0.0553], ["O", "12l", 0.4213, 0.0876, 0.6529]], "relaxed_in": "r²SCAN", "starting_structure": "a calculated one from the Materials Project"}, "values": {"conductivity_W_per_m_K": 1.5, "conductivity_by_axis_W_per_m_K": {"a": 1.3, "b": 1.3, "c": 1.9}, "isotopically_pure_conductivity_W_per_m_K": 1.5, "conductivity_in_100_nm_grains_W_per_m_K": 1.5, "conductivity_by_axis_within_one_100_nm_grain_W_per_m_K": {"a": 1.3, "b": 1.3, "c": 1.8}, "frequency_below_which_heat_is_carried_in_100_nm_grains_cm-1": {"50%": 87, "90%": 459}, "percent_of_heat_by_the_lowest_three_branches_in_100_nm_grains": 26, "lattice_thermal_diffusivity_mm2_per_s": 0.6, "isochoric_heat_capacity_MJ_per_m3_K": 2.53, "heat_carriers": {"median_free_path_nm": 1.9, "median_speed_km_per_s": 2.2, "median_lifetime_ps": 1.1, "percent_of_heat_capacity_that_carries_half_the_heat": 2.3}, "frequency_below_which_heat_is_carried_cm-1": {"50%": 74, "90%": 444}, "percent_of_heat_by_frequency_cm-1": {"0 to 100": 59, "100 to 200": 19, "200 to 300": 6, "300 to 400": 5, "400 to 500": 3, "500 to 600": 4, "over 600": 4}, "percent_of_heat_by_branch": {"1": 9, "2": 11, "3": 7, "4": 3, "5": 13, "6": 1, "7 to 162": 56}, "modes_that_carry_the_most_heat": [{"branch": 5, "at": "q = (0, 0, 1/3)", "equivalent_wavevectors": 2, "frequency_cm-1": 36, "speed_km_per_s": 6.3, "lifetime_ps": 14, "percent_of_heat": 11.2}, {"branch": 1, "at": "q = (1/5, 0, 1/3)", "equivalent_wavevectors": 12, "frequency_cm-1": 36, "speed_km_per_s": 3.2, "lifetime_ps": 1.6, "percent_of_heat": 4.6}, {"branch": 3, "at": "q = (1/5, 0, 1/3)", "equivalent_wavevectors": 12, "frequency_cm-1": 45, "speed_km_per_s": 2.5, "lifetime_ps": 4.3, "percent_of_heat": 4.3}, {"branch": 2, "at": "q = (1/5, 0, 0)", "equivalent_wavevectors": 6, "frequency_cm-1": 34, "speed_km_per_s": 3.4, "lifetime_ps": 2.3, "percent_of_heat": 4.3}, {"branch": 2, "at": "q = (1/5, 0, 1/3)", "equivalent_wavevectors": 12, "frequency_cm-1": 38, "speed_km_per_s": 2.4, "lifetime_ps": 2.4, "percent_of_heat": 3.8}, {"branch": 2, "at": "q = (0, 0, 1/3)", "equivalent_wavevectors": 2, "frequency_cm-1": 14, "speed_km_per_s": 2.5, "lifetime_ps": 18, "percent_of_heat": 2.2}, {"branch": 1, "at": "q = (0, 0, 1/3)", "equivalent_wavevectors": 2, "frequency_cm-1": 14, "speed_km_per_s": 2.5, "lifetime_ps": 18, "percent_of_heat": 2.2}, {"branch": 16, "at": "q = (1/5, 0, 1/3)", "equivalent_wavevectors": 12, "frequency_cm-1": 93, "speed_km_per_s": 2.8, "lifetime_ps": 1.5, "percent_of_heat": 2.0}], "heat_capacity_weighted_anharmonic_linewidth_percent_of_frequency": 6.2, "cubic_forces_at_classical_thermal_displacements_percent_of_harmonic": 12, "four_phonon_percent_of_heat_carrying_phonons_scattering": 15, "tunnelling_percent_of_conductivity": 56}, "ground_state": {"method": "r²SCAN", "program": "dft", "energy_above_hull_meV_per_atom": 32, "magnetic_order": "none"}, "notes_on_the_results": {"notes": ["The conductivity would be 11% higher without four-phonon scattering, and unchanged in the relaxation-time approximation.", "The grains' walls are taken to scatter every phonon. The conductivity in grains includes 0.85 W/(m K) of tunnelling, which was calculated again with the walls' scattering added to the modes' widths. The values by axis within one grain include tunnelling.", "Tunnelling isn't calculated again for the mean values without four-phonon scattering and with one isotope of each element, but is held at 0.84 W/(m K).", "By the fitted force constants, the lowest optical mode at Γ is 38 cm⁻¹, moving the atoms mostly perpendicular to c, with 83% of its kinetic energy on Ta (82% on Ta2) and 17% on O; and the lowest mode of the waves that double the cell, at A, is 21 cm⁻¹, moving the atoms mostly perpendicular to c, with 77% of its kinetic energy on Ta (67% on Ta2) and 17% on O. Under 40 cm⁻¹ the fit can be off by tens of cm⁻¹, and can hide a weak instability. A mode can be low because its atoms are heavy, so these shares needn't show which atom is held most loosely.", "At 300 K its phonons are strongly damped. Heat then also shifts their frequencies, which is left out, and can change the value by a third or more.", "A separate calculation of its harmonic spectrum, by frozen waves, found no imaginary mode at its own wavevectors."]}, "run_times": {"this_property": ["Drawing of randomly displaced supercells: 5 s on 4 vCPUs (AMD EPYC).", "r²SCAN single point, 30 runs: from 26 s (216 atoms, 2 k-points) to 2.1 min (270 atoms, 2 k-points) on 16 vCPUs, summing to 23 min.", "r²SCAN DFPT permittivity and Born charges with their ground state (54 atoms, 50 k-points, further k-points of its own for the field's response): 42 s on 16 vCPUs (AMD EPYC 9R45).", "phono3py and FourPhonon, phonon Boltzmann transport with three-phonon scattering and randomly sampled four-phonon processes, after a fit of force constants to given forces (54 atoms, 75 three-phonon q-points): 8.2 min on 16 vCPUs (Intel Xeon).", "Together these used 8.6 vCPU-hours."]}}